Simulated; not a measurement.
{"formula": "LaPd8Cu4", "space_group": "I4/mmm", "property": "plasma frequency and Fermi velocity", "method": {"name": "r²SCAN", "program": "The DFT code and BoltzTraP2 26.3.1", "known_error": "In our tests on 28 metals, its plasma frequencies missed the measured ones by 13% in the median and were mostly too high, most of all in the magnets Fe and FeSn, at 1.7 and 2.6 times the measured."}, "notes": ["BoltzTraP2 interpolated the bands from 714 irreducible k-points. The sums over the Fermi surface are at 300 K, without spin–orbit coupling. The plasma frequency is Drude's, unscreened. All electrons are taken to have one mean free path λ, which isn't calculated. Correlations that make electrons heavier are left out."], "structure": {"cell": {"a": 8.898, "c": 4.999}, "sites": [["La", "2a", 0, 0, 0], ["Pd", "8i", 0.3482, 0, 0], ["Pd", "8j", 0.279, 0.5, 0], ["Cu", "8f", 0.25, 0.25, 0.25]], "relaxed_in": "r²SCAN", "starting_structure": "a calculated one from the Open Quantum Materials Database"}, "values": {"plasma_frequency_eV": 3.72, "rms_fermi_velocity_1e5_m_per_s": 4.83, "resistivity_times_mean_free_path_1e-16_ohm_m2": 17.9, "lowest_plasma_frequency_eV": 3.55, "highest_plasma_frequency_eV": 4.04, "resistivity_times_mean_free_path_along_best_axis_1e-16_ohm_m2": 14.8, "resistivity_times_mean_free_path_along_worst_axis_1e-16_ohm_m2": 20.0}, "ground_state": {"method": "r²SCAN", "program": "dft", "energy_above_hull_meV_per_atom": 0, "magnetic_order": "none"}, "notes_on_the_results": {"notes": ["The plasma frequency is 3.55 eV in the ab plane and 4.04 along c, with a root mean square of 3.72. On their own k-mesh, these sums have 0.35 states per eV and atom at the Fermi level.", "The resistivity times λ is 20.0 × 10⁻¹⁶ Ω m² in the ab plane and 14.8 along c, with a harmonic mean of 17.9."]}, "run_times": {"this_property": ["r²SCAN single point with band energies (13 atoms, 256 k-points, bands at 46 k-points): 28 s on 4 vCPUs (AMD EPYC).", "r²SCAN single point with band energies, 7 runs (13 atoms, 256 k-points): from 17 s (bands at 120 k-points) to 33 s (bands at 357 k-points) on 16 vCPUs (AMD EPYC), summing to 2.9 min.", "BoltzTraP2, band interpolation and Boltzmann transport, 4 runs (13 atoms, 8 bands): from 6 s (46 irreducible k-points) to 9 s (714 irreducible k-points) on 4 vCPUs (AMD EPYC), summing to 29 s.", "Together these used 49 vCPU-minutes."]}}